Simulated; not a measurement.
{"formula": "LaMg7Ni5", "space_group": "Imm2", "property": "optical response and colour of a metal", "method": {"name": "r²SCAN", "program": "dft", "known_error": "In our tests on 21 metals, its reflectance near 633 nm missed the measured one by 4 percentage points in the median, but by 19 to 28 in copper, TiN and AuAl₂, and in an earlier test by 38 in VN."}, "notes": ["The spectrum is that of independent particles, without local fields or spin–orbit coupling. The free electrons' damping isn't calculated, but taken as 0.1 eV. The transitions between bands are smeared by 0.1 eV, and their lifetimes, which would smooth peaks and dips, are left out.", "A reflectance is a flat surface's at normal incidence, and the colour is that of its mirror reflection in daylight. They and ε are means over polarisations. The film is free-standing and has that mean ε, and the sunlight is AM1.5G. The sphere is far smaller than the wavelength, and a value for a range is a mean over photon energy. The dip is the lowest clear local minimum from 390 to 750 nm, and its place is only rough.", "r²SCAN misplaces the f levels of La, so the transitions from or to them are unreliable.", "The lowest plasmon is taken as the first energy at which ε₁ rises through zero with an ε₂ under 2, or under 5 if that zero is sharp. The strongest peak of energy loss can lie far higher. Over 8 eV ε₁ often grazes zero, so the plasmon can be many eV wide, and another zero could have counted. Its energy hasn't been tested against measurement."], "structure": {"cell": {"a": 5.281, "b": 9.087, "c": 9.173}, "sites": [["La", "2a", 0, 0, 0], ["Mg", "2a", 0, 0, 0.3171], ["Mg", "2a", 0, 0, 0.6376], ["Mg", "2b", 0, 0.5, 0.2233], ["Mg", "4d", 0, 0.2909, 0.4587], ["Mg", "4d", 0, 0.3424, 0.9335], ["Ni", "2b", 0, 0.5, 0.6796], ["Ni", "8e", 0.2448, 0.2404, 0.198]], "relaxed_in": "r²SCAN", "starting_structure": "a calculated one from the Alexandria database"}, "values": {"unscreened_plasma_energy_of_free_electrons_eV": 2.99, "least_unscreened_plasma_energy_over_polarisations_eV": 2.19, "polarisation_of_plasmon_and_onset": "along c", "lowest_plasmon_eV": 11.89, "interband_onset_eV": null, "reflectance_percent": {"450 nm": 55, "550 nm": 55, "633 nm": 60, "650 nm": 61}, "permittivity_at_633_nm": {"ε1": -6.3, "ε2": 16}, "dip_in_reflectance": {"wavelength_nm": 510, "reflectance_percent": 53}, "interband_ε2": {"0.5 eV": 110, "0.75 eV": 58, "1 eV": 39, "1.25 eV": 30, "1.5 eV": 23, "2 eV": 16, "3 eV": 13, "5 eV": 4.2}, "plasmonic_quality_−ε1/ε2_at_633_nm": 0.4, "colour_CIELAB": {"L*": 79, "a*": 3, "b*": 0, "C*": 3}, "sunlight_absorbed_by_an_opaque_piece_percent": 35, "daylight_through_a_10_nm_film_percent": 28, "width_of_hyperbolic_range_eV": 0.0, "absorption_of_a_small_sphere_in_water_um2_per_um3": {"400 to 700 nm": 18, "700 to 1350 nm": 4.8}, "mean_interband_ε2_from_800_to_2500_nm": 45}, "ground_state": {"method": "r²SCAN", "program": "dft", "energy_above_hull_meV_per_atom": 81, "magnetic_order": "none"}, "notes_on_the_results": {"notes": ["The free electrons' plasma energy is 2.99 eV (2.2 along a, 2.9 along b and 3.7 along c). The plasmon is given for light polarised along c, where the crystal conducts best. With the transitions between bands, the lowest plasmon lies at 11.89 eV, where that polarisation's ε₁ rises through zero and ε₂, with the free electrons' part, is 0.73.", "For light polarised along c, the ε₂ of the transitions between bands is already over 1 at 0.3 eV, the lowest energy that is looked at, so no onset is given. A clear window, in which it stays under 1 just above the plasmon, is looked for only where the plasmon lies under 5 eV.", "At 633 nm, depending on the polarisation, it reflects 59% along a, 61% along b and 58% along c, a contrast of 3 points.", "The absorption of a small sphere of it in water has no strong, clear peak between 0.5 and 5 eV, but rises to 126 μm² per μm³ by 5 eV. The sphere's plasmon needs ε₁ near −3.5 and a small ε₂."]}, "run_times": {"this_property": ["r²SCAN single point with independent-particle optics (13 atoms, 256 k-points, 128-point k-mesh for the optics, 189 bands, k·p interpolation between the k-points): 1.9 min on 4 vCPUs (AMD EPYC)."]}}